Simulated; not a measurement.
{"formula": "Na2In2GeSe6", "space_group": "Cc", "property": "relaxed structure and ground state", "method": {"name": "vdW-DF-cx", "program": "VASP 6.6.1", "in_general": "The crystal is relaxed with density functional theory in VASP, a plane-wave PAW code, using vdW-DF-cx, a nonlocal van der Waals functional, with spin. DFT starts from a learned potential's guess (PET-MAD or PET-OMat) where that lies near the starting structure, and from the starting structure too where the guess goes far. A few collinear magnetic orders are tried wherever a moment survives, and the relaxation keeps the starting symmetry unless such an order lowers it. All this is at 0 K, for perfectly ordered crystals, without zero-point energy, spin–orbit coupling or a Hubbard U. VASP gives the energies, forces and stresses, and our own optimiser moves the atoms and the cell, with the stress corrected for the finite cutoff."}, "caution": "Some of these results are doubtful; see the notes after them.", "values": {"volume_Å3_per_atom": 28.61, "density_g_per_cm3": 4.34, "formation_energy_eV_per_atom": -0.648, "band_gap_eV": 1.32, "least_direct_gap_eV": 1.34, "magnetic_order": "none"}, "structure": {"cell": {"a": 12.704, "b": 8.177, "c": 12.801, "beta": 108.78}, "sites": [["Na", "4a", 0, 0.0745, 0], ["Na", "4a", 0.2151, 0.3066, 0.6714], ["In", "4a", 0.0334, 0.4222, 0.3118], ["In", "4a", 0.3463, 0.0646, 0.0072], ["Ge", "4a", 0.2881, 0.2274, 0.2545], ["Se", "4a", 0.0146, 0.277, 0.484], ["Se", "4a", 0.2039, 0.001, 0.8094], ["Se", "4a", 0.2094, 0.2633, 0.0614], ["Se", "4a", 0.2494, 0.4594, 0.3496], ["Se", "4a", 0.4108, 0.1996, 0.6248], ["Se", "4a", 0.4845, 0.2355, 0.2965]], "relaxed_in": "vdW-DF-cx", "starting_structure": "a measured one from the Crystallography Open Database", "before_relaxation": {"space_group": "Cc", "cell": {"a": 12.707, "b": 8.116, "c": 12.76, "beta": 108.7}, "sites": [["Na", "4a", 0, 0.0736, 0], ["Na", "4a", 0.2173, 0.317, 0.6601], ["In", "4a", 0.0325, 0.4233, 0.3082], ["In", "4a", 0.3487, 0.0663, 0.0032], ["Ge", "4a", 0.2877, 0.2244, 0.2525], ["Se", "4a", 0.0147, 0.2762, 0.4789], ["Se", "4a", 0.208, 0.006, 0.8069], ["Se", "4a", 0.2128, 0.2582, 0.0606], ["Se", "4a", 0.2452, 0.4588, 0.341], ["Se", "4a", 0.4122, 0.1953, 0.6214], ["Se", "4a", 0.4817, 0.2344, 0.2987]]}}, "measured": ["Measured at an unlisted temperature: a = 12.707 Å, b = 8.116 Å, c = 12.760 Å and β = 108.70° (Zhou et al., Dalton Transactions, 2016; COD 7038848). The relaxed volume is 1.0% larger. In the measured cell, the relaxed fractional coordinates put every atom within 0.14 Å of its measured place."], "notes_on_the_results": {"notes": ["Relaxed Na₂In₂GeSe₆: space group Cc, 22 atoms in the primitive cell, 28.61 Å³ per atom, 4.34 g/cm³", "Neighbours: Na1 has 5 Se at 2.89 to 3.16 Å [distorted NaSe₅ trigonal bipyramid]. Na2 has 4 Se at 2.87 to 3.09 Å [NaSe₄, with angles of 94 to 125°]. In1 and In2 have 4 Se at 2.58 to 2.65 Å [InSe₄ tetrahedron, angles 94 to 119°]. Ge has 4 Se (2 at 2.37, 1 at 2.38 and 1 at 2.39 Å) [GeSe₄ tetrahedron, angles 104 to 120°]. Se1 and Se5 have 2 In at 2.58 to 2.61 Å (100 to 101° apart) and 2 Na at 2.87 to 2.90 Å. Se2, Se3 and Se6 have 1 Ge at 2.37 to 2.38 Å, 1 In at 2.63 to 2.65 Å (Ge–Se–In 96 to 102°) and 1 Na at 2.95 to 3.09 Å. Se4 has 1 Ge at 2.39 Å, 1 In at 2.65 Å and 2 Na at 2.90 and 3.16 Å. The shortest In–Ge distance is 3.72 Å, Na–Ge 3.78 Å and In–In 3.97 Å.", "DFT ends in this structure from a learned potential's guess. From the starting structure it ends in a similar one, which isn't clearly lower.", "Formation energy: −0.648 eV per atom, from bcc Na (space group Im-3m), tetragonal In (space group I4/mmm), Ge (space group Fd-3m) and trigonal Se (space group P3_121).", "Magnetism: no moments survive from a start with parallel spins.", "Band gap (vdW-DF-cx): 1.32 eV, indirect, from a point near k = (0, 0.25, 0) to Γ. At their nearest, the two edges' k-points lie 0.19 Å⁻¹ apart. The least direct gap is 1.34 eV, at Γ. Here k is in the reciprocal axes of the conventional cell."]}, "run_times": {"this_calculation": ["The learned potential PET-MAD, first guess at the structure, which DFT may not use (22 atoms): 12 s on 4 vCPUs (AMD EPYC).", "VASP, vdW-DF-cx single point, 4 runs (22 atoms): from 2.2 min to 3.2 min (both of those: 32 k-points) on 32 vCPUs (AMD EPYC), summing to 11 min.", "The learned potential PET-OMat, finite-difference Hessian to precondition DFT's relaxation, 3 runs (22 atoms): 10 to 13 s each on 4 vCPUs, summing to 33 s.", "VASP, vdW-DF-cx relaxation, 3 runs (22 atoms): from 3.2 min to 4.0 min (both of those: 9 k-points, 4 steps) on 32 vCPUs (AMD EPYC), summing to 11 min.", "VASP, vdW-DF-cx single point with band energies (22 atoms, 18 k-points, bands at 64 k-points): 10 min on 32 vCPUs (AMD EPYC).", "Together these used 17 vCPU-hours."]}}